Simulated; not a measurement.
{"series": "Adatoms on Ru(0001) with Zn in a quarter of its top layer", "what_changes": "the adatom", "about": "These values are gathered from the members' own records, and the series may have further members that aren't given here. A pair of members is compared in the methods that have both. The methods disagree on it if two put it in opposite orders, each by more than any stated margin, and it's otherwise too close to tell if one is within that margin. Signs are counted likewise. A percentage is null where the mean size is within the margin. Agreement between methods doesn't show that they're right.", "quantities": [{"quantity": "barrier for hopping, in the easiest direction, in eV", "methods_and_checks": ["Plane-wave PAW in the DFT code. Sites and paths were searched on a learned potential that was corrected to each member's first method, and were converged in every semilocal one, while any hybrid's values are single points. A barrier for hopping is the highest saddle on the lowest route that was found from the adatom's lowest site to a copy of it, less that site's energy. On flat faces, mostly of metals, r²SCAN+rVV10's barriers have a median error of 26% against 87 measurements, which misses our mark of 20%. No strained, capped, alloyed or partly covered metal was among them."], "members": [{"member": "Co", "note": "Its own record lists a doubt.", "PBEsol": 0.94, "r²SCAN+rVV10": 0.51, "RPBE": 0.813}, {"member": "Cu", "note": "Its own record lists a doubt.", "PBEsol": 0.352, "r²SCAN+rVV10": 0.309, "RPBE": 0.326}, {"member": "Mo", "note": "Its own record lists a doubt.", "PBEsol": 1.655, "r²SCAN+rVV10": 1.64, "RPBE": 1.61}, {"member": "Ru", "note": "Its own record lists a doubt.", "PBEsol": 1.384, "r²SCAN+rVV10": 1.043, "RPBE": 1.299}, {"member": "W", "note": "Its own record lists a doubt.", "PBEsol": 1.808, "r²SCAN+rVV10": 1.801, "RPBE": 1.752}], "agreement": {"margin": 0.02, "all methods": {"on_each_member's_sign": {"agree": 5, "disagree": 0}, "on_each_pair's_order": {"agree": 10, "disagree": 0}}, "r²SCAN+rVV10 against PBEsol": {"on_each_member's_sign": {"agree": 5, "disagree": 0}, "on_each_pair's_order": {"agree": 10, "disagree": 0}, "mean_difference": -0.167, "mean_absolute_difference_as_percent_of_the_mean_size": 13.6, "mean_absolute_difference_in_changes_between_members_as_percent_of_their_mean_size": 32.3}, "RPBE against PBEsol": {"on_each_member's_sign": {"agree": 5, "disagree": 0}, "on_each_pair's_order": {"agree": 10, "disagree": 0}, "mean_difference": -0.0678, "mean_absolute_difference_as_percent_of_the_mean_size": 5.5, "mean_absolute_difference_in_changes_between_members_as_percent_of_their_mean_size": 6.7}}}, {"quantity": "adsorption energy, in eV", "methods_and_checks": ["Plane-wave PAW in the DFT code. Sites and paths were searched on a learned potential that was corrected to each member's first method, and were converged in every semilocal one, while any hybrid's values are single points. An adsorption energy is from the clean slab and the free atom, and is negative where the atom binds. Against 26 measured adsorption energies of metal atoms, nearly all on metals, r²SCAN+rVV10's median error is 26% (0.53 eV; always guessing the measured median gives 15%), and it binds too strongly in 21. That misses our mark of 10%."], "members": [{"member": "Co", "note": "Its own record lists a doubt.", "PBEsol": -4.901, "r²SCAN+rVV10": -3.946, "RPBE": -3.643}, {"member": "Cu", "note": "Its own record lists a doubt.", "PBEsol": -3.556, "r²SCAN+rVV10": -3.532, "RPBE": -2.757}, {"member": "Mo", "note": "Its own record lists a doubt.", "PBEsol": -6.276, "r²SCAN+rVV10": -5.066, "RPBE": -4.972}, {"member": "Ru", "note": "Its own record lists a doubt.", "PBEsol": -6.508, "r²SCAN+rVV10": -5.35, "RPBE": -5.051}, {"member": "W", "note": "Its own record lists a doubt.", "PBEsol": -7.825, "r²SCAN+rVV10": -6.849, "RPBE": -6.483}], "agreement": {"margin": 0.02, "all methods": {"on_each_member's_sign": {"agree": 5, "disagree": 0}, "on_each_pair's_order": {"agree": 10, "disagree": 0}}, "r²SCAN+rVV10 against PBEsol": {"on_each_member's_sign": {"agree": 5, "disagree": 0}, "on_each_pair's_order": {"agree": 10, "disagree": 0}, "mean_difference": 0.865, "mean_absolute_difference_as_percent_of_the_mean_size": 14.9, "mean_absolute_difference_in_changes_between_members_as_percent_of_their_mean_size": 25.4}, "RPBE against PBEsol": {"on_each_member's_sign": {"agree": 5, "disagree": 0}, "on_each_pair's_order": {"agree": 10, "disagree": 0}, "mean_difference": 1.23, "mean_absolute_difference_as_percent_of_the_mean_size": 21.2, "mean_absolute_difference_in_changes_between_members_as_percent_of_their_mean_size": 13.8}}}]}